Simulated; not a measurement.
{"conductor": "Mo (bcc)", "boundary": "Σ11 (113)[1-10] symmetric tilt boundary", "disorientation_deg": 50.5, "series": ["The resistance of grain boundaries in Mo (bcc): symmetric tilt about [1-10]", "The resistance of grain boundaries in Mo (bcc): symmetric tilt about [11-2]", "The resistance of grain boundaries in Mo (bcc): the misorientation of the (113) twin, on other planes through [1-10]", "The resistance of the Σ11 (113)[1-10] symmetric tilt boundary in cubic conductors"], "method": "Landauer transmission at zero bias between two semi-infinite perfect crystals, from plane-wave PAW DFT in our DFT code, in r²SCAN, PBEsol and LAK (the meta-GGA of Lebeda, Aschebrock and Kümmel), all on one structure. The junction's potential comes from a slab of 104 atoms, with about 15 Å or more of each crystal, k-points that span 38 Å or more, a Gaussian smearing of 0.1 eV and no search for lower electronic states. The program then solved that slab again with Fermi–Dirac occupations at 300 K, on k-points that it chose for an error of 1% in the resistance (222 inequivalent ones in r²SCAN, where the table of runs counts the first run's). Each crystal's potential comes from a bulk run of its own. The plane waves fade out smoothly around 450 eV in r²SCAN, 300 eV in PBEsol and 570 eV in LAK. The conductance per area, G, is averaged over the electrons' energies at 300 K, with the atoms at rest, and is summed over 466 inequivalent k-points in r²SCAN, which the program refined. With G₁ and G₂ the perfect crystals' ballistic conductances, the specific resistance is 1/G − (1/G₁ + 1/G₂)/2, a formula that takes the arriving electrons' directions to be randomised. 1 fΩ m² is 10⁻¹⁵ Ω m².", "structure_found_by": "The clean boundary is flat, ordered and at 0 K. 5,109 trials on interatomic potentials, ranked by the learned potential PET-MAD, proposed its forms. r²SCAN relaxed the best in a periodic bicrystal, whose boundaries are about 14 Å apart, and this is the lowest that ended soundly, or the simplest that ties with it. It was then set between two perfect crystals at r²SCAN's lattice, which were held at the offset of that bicrystal's grains, and r²SCAN relaxed the 19 Å between them again, in a slab with about 7 Å or more of each.", "tests": "On 15 ordered grain boundaries in 11 conductors, 25 Å of each crystal in the slab changed the resistance by at most 0.5%. Relaxing a region about 10 Å thicker around each of those boundaries changed its resistance by at most 2%. As a second code, SIESTA with TBtrans repeated 200 of our smaller ordered boundaries in PBEsol, on the same structures and by the same formula. Of those, 95 had a guest, and 183 were drawn at random. It gave no result on 2 more. Our DFT code's whole resistance differed from SIESTA's by a median 1.3%, and by at most 20%.", "lab_check": "This method missed its lab check. As a share of what measured polycrystals show for each boundary crossed, which is itself uncertain by up to twofold, the median resistance of clean coincidence boundaries was about 90% in Al, 20% in Cu and 20% in Ni. Against less certain measurements it was about 50% in Au and 80% in Mo. Aluminium's coherent twin resisted 9 times as much as in its one measurement, in each of two programs. Earlier studies by this method missed too, as real boundaries in bulk metals resisted more than the calculated ones.", "doubts": ["Some of these results are doubtful; see the notes after them."], "results": {"r²SCAN": {"specific_resistance_fOhm_m2": 0.856, "conductance_per_fOhm_m2": 0.5968, "perfect_crystal's_ballistic_conductance_per_fOhm_m2": 1.22, "percent_of_channels_reflected": 51.1, "program's_estimate_of_the_k_sum's_error_in_the_conductance_percent": 0.8}, "PBEsol": {"specific_resistance_fOhm_m2": 0.815, "conductance_per_fOhm_m2": 0.6213, "perfect_crystal's_ballistic_conductance_per_fOhm_m2": 1.26, "percent_of_channels_reflected": 50.6, "program's_estimate_of_the_k_sum's_error_in_the_conductance_percent": 0.8}, "LAK": {"specific_resistance_fOhm_m2": 0.909, "conductance_per_fOhm_m2": 0.5685, "perfect_crystal's_ballistic_conductance_per_fOhm_m2": 1.18, "percent_of_channels_reflected": 51.7, "program's_estimate_of_the_k_sum's_error_in_the_conductance_percent": 0.8}}, "range_across_methods_as_percent_of_their_mean": 10.9, "resistivity_that_one_such_boundary_across_a_line_every_10_nm_would_add_uOhm_cm": {"r²SCAN": 8.56, "PBEsol": 8.15, "LAK": 9.09}, "copper_calculated_likewise": {"boundary": "Σ5 (210)[001] symmetric tilt boundary", "specific_resistance_fOhm_m2": {"r²SCAN": 0.142, "PBEsol": 0.14, "LAK": 0.146}, "this_boundary's_over_that": {"r²SCAN": 6.0, "PBEsol": 5.8, "LAK": 6.2}}, "the_boundary": {"about": "In r²SCAN, for the clean boundary in the periodic bicrystal. A bond joins atoms within 3.8 Å. An atom is disturbed if its neighbours lie, as a root mean square, over a tenth of the shortest bond from their places in either grain.", "lattice_constants_A": [3.151, 3.151, 3.151], "energy_J_m2": 2.032, "excess_volume_A3_per_A2": 0.28, "repeat's_area_A2": 32.9, "the_boundary's_plane_is": "no mirror or glide plane", "disturbed_atoms_per_nm2": 27.3, "net_bonds_missing_per_nm2": 12.1, "shortest_distances_A": {"bicrystal": {"Mo–Mo": 2.47}, "bulk": {"Mo–Mo": 2.73}}}, "its_electrons": {"method": "r²SCAN", "percent_reflected_at_0.15_eV_below_the_Fermi_level_at_it_and_0.15_eV_above": [50, 51, 52], "least_and_most_Bader_charge_e": {"between_the_crystals": {"Mo": [-0.19, 0.23]}, "in_the_lower_crystal": {"Mo": 0.01}}}, "structure": {"repeat_in_the_plane_A": [[4.4559, 0.0, 0.0], [-2.2279, 7.3892, 0.0]], "lower_crystal": {"fills_the_heights_below_A": 3.882, "vectors_A": [[-4.4559, 0.0, 0.0], [-2.2279, -7.3892, 0.0], [0.0, -2.687, 0.475]], "atoms_A": [["Mo", 1.114, 3.746, 6.97]]}, "atoms_between_A": [["Mo", 1.114, 5.089, 4.107], ["Mo", 1.114, 2.399, 4.591], ["Mo", -1.114, 7.095, 5.069], ["Mo", -1.114, 4.409, 5.547], ["Mo", 3.342, 1.724, 6.006], ["Mo", 1.114, 6.424, 6.493], ["Mo", 1.114, 3.737, 6.964], ["Mo", 1.114, 1.051, 7.448], ["Mo", -1.114, 5.739, 7.929], ["Mo", 3.342, 3.073, 8.395], ["Mo", 3.342, 0.394, 8.851], ["Mo", 1.114, 5.065, 9.363], ["Mo", 1.114, 2.441, 9.805], ["Mo", -1.114, 7.073, 10.25], ["Mo", -1.114, 4.403, 10.895], ["Mo", 3.342, 1.759, 11.191], ["Mo", 1.114, 6.337, 11.601], ["Mo", 1.114, 3.758, 12.324], ["Mo", 1.114, 1.014, 12.459], ["Mo", 3.342, 0.211, 13.732], ["Mo", 3.342, 2.99, 13.783], ["Mo", -1.114, 5.631, 14.009], ["Mo", 1.114, 0.953, 15.039], ["Mo", 1.114, 3.661, 15.247], ["Mo", 1.114, 6.247, 15.857], ["Mo", 3.342, 1.657, 16.329], ["Mo", -1.114, 4.3, 16.672], ["Mo", -1.114, 6.975, 17.24], ["Mo", 1.114, 2.325, 17.725], ["Mo", 1.114, 4.968, 18.148], ["Mo", 3.342, 0.281, 18.648], ["Mo", 3.342, 2.971, 19.126], ["Mo", -1.114, 5.642, 19.587], ["Mo", 1.114, 0.945, 20.074], ["Mo", 1.114, 3.634, 20.546], ["Mo", 1.114, 6.317, 21.023], ["Mo", 3.342, 1.617, 21.505], ["Mo", -1.114, 4.309, 21.972], ["Mo", -1.114, 6.995, 22.45], ["Mo", 1.114, 2.299, 22.933]], "upper_crystal": {"fills_the_heights_above_A": 23.158, "vectors_A": [[4.4559, 0.0, 0.0], [2.2279, 7.3892, 0.0], [0.0, 2.687, 0.475]], "atoms_A": [["Mo", 1.114, 3.643, 20.545]]}}, "notes_on_the_results": {"doubts": ["In the transmission's longer slab r²SCAN leaves a force of 0.15 eV/Å on a relaxed atom."]}, "run_times": ["r²SCAN relaxation between two leads, in our DFT code (70 atoms): 14 s on one H200.", "r²SCAN transmission in our DFT code (104 atoms): 299 s on one H200.", "PBEsol transmission in our DFT code (104 atoms): 202 s on one H200.", "LAK transmission in our DFT code (104 atoms): 422 s on one H200."]}